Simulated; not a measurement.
{"formula": "K2Te", "space_group": "Fm-3m", "property": "point defect", "of": {"defect": "interstitial Cu"}, "method": {"name": "r²SCAN+rVV10 supercell at one k-point, searched from several starting structures in PBEsol, corrected for its size, and set against HSE06's band edges", "program": "VASP 6.6.1, with our DFT code for the band edges and the permittivity, our DFT code for the search for higher spins, and pydefect 0.10.1 for the correction", "known_error": "Twenty-nine levels of Ti to Cu, nearly all in tetrahedral semiconductors, were 0.2 eV from measured ones on average, but both in gaps of over 3.5 eV were 0.8 too high; formation energies were 0.5 eV off for Schottky and Frenkel pairs, nearly all in halides, and a like calculation of neutral oxygen vacancies was 0.8 eV off."}, "notes": ["Charges from +3 to −1 were calculated, in a supercell of 48 atoms whose images lie 14.1 Å apart. There, at one mean-value k-point, away from Γ, VASP relaxed 18 defect structures with PBEsol, and then, with r²SCAN+rVV10, the best at each charge that the defect held. A relaxation stops, often at its first step in the second functional, once it is predicted to gain under 4 meV more in the first or 8 meV in the second, and that gain is counted. One that runs out of steps may have up to 50 meV left. The size correction (after Kumagai and Oba) uses a static permittivity of 5.4.", "The remaining notes are on the crystal's structure and ground state.", "The gap in r²SCAN+rVV10 is typically 20 to 30% too narrow, by our tests.", "With spin–orbit coupling a gap in r²SCAN+rVV10 is usually too narrow, so it needn't be nearer the real one than the gap without."], "caution": "Some of these results are doubtful; see the notes after them.", "structure": {"cell": {"a": 8.12}, "sites": [["K", "8c", 0.25, 0.25, 0.25], ["Te", "4a", 0, 0, 0]], "relaxed_in": "r²SCAN+rVV10", "starting_structure": "a measured one from the Crystallography Open Database"}, "values": {"host_band_gap_eV": 2.99, "stable_charges": null, "transition_levels": [{"charges": "+1/0", "above_valence_band_eV": null, "below_conduction_band_eV": null}, {"charges": "0/-1", "above_valence_band_eV": null, "below_conduction_band_eV": null}], "formation_energy_with_fermi_level_at_valence_band_top_eV": {"+3": 0.93, "+2": 0.29, "+1": 0.27, "0": null, "-1": 4.64}, "formation_energy_with_fermi_level_in_mid_gap_eV": null, "growth_for_these_energies": {"favours_the_defect": "most", "chemical_potentials_from_elements_at_0_K_eV": {"Cu": 0.0}, "in_equilibrium_with": ["elemental Cu"]}, "unpaired_electrons": {"+1": 0, "0": 1, "-1": 0}}, "ground_state": {"method": "r²SCAN+rVV10", "program": "our DFT code", "energy_above_hull_meV_per_atom": 0, "magnetic_order": "none"}, "notes_on_the_results": {"notes": ["Aligned by the mean electrostatic potential, HSE06's valence-band top lies 0.28 eV below r²SCAN+rVV10's, and its conduction-band bottom 0.20 eV above r²SCAN+rVV10's, whose gap is 2.52 eV with the supercell's settings. These values leave out spin–orbit coupling, which narrows the ground state's gap by 0.21 eV. Unless it is said below, a deep level stays put while those edges move, so its depth changes by that edge's shift.", "The charges' crossing (+1/−1) lies 2.19 eV above the valence-band top.", "At a charge of +1, it has 2 Te at 2.46 Å and 2 K at 2.84 Å, and 2 K atoms have moved 0.8 to 0.9 Å away from it. At a charge of −1, it has 8 K at 3.37 Å. At a charge of 0 the defect has the localised electron. 40% of its orbital is on one Cu, with 28% in all on two Te nearby. The Cu's 2 bonds to Te, of 2.46 Å, lengthen by between 0.32 and 0.42 Å. The angle between those two bonds closes from 174° to 122°.", "Where a closed shell's last filled and first empty orbitals lay close in energy and were at least partly localised, our DFT code relaxed it in r²SCAN+rVV10 both without spin and as a triplet. For the charge of +3, where they lay 0.65 eV apart, the triplet was then relaxed in VASP too, and there it lies 0.19 eV lower than the closed shell, and so takes its place. No state with opposed spins and no net moment was sought.", "The following capture's numbers are only for information, and aren't settled, since the energy of one of its two charges isn't. At a charge of 0 the defect can capture a hole from the valence-band top, which frees 2.03 eV. The atoms then move, by 11.1 amu^½ Å in mass-weighted distance, and give 0.94 eV to phonons, so the emission peaks at 1.10 eV. Of that relaxation, 0.18 eV is the correction for the cell's size, mostly for the ions' polarisation beyond it. The motion and its forces are only those within the cell. By the forces that set off that motion, the phonons' mean energy is 12 meV, and so the Huang–Rhys factor is 80. That makes the band 0.25 eV wide at half its height in the cold, and 0.52 eV at 300 K. The two states' parabolas cross 0.32 eV up, which is the classical barrier to capture without light. Any error in HSE06's gap passes into these energies.", "Where Cu has a partly filled d or f shell, its levels are less sure, since r²SCAN misplaces such a shell. At a charge of −1, besides the usual starting structures, two of the structures began with this Cu in the void that it takes at a charge of +1. No such starting structure gave a lower state that holds its charge.", "At a charge of 0 the electron is loosely trapped. In our tests such ones came out up to 1.1 eV deeper than in HSE06, so that charge's energy and levels aren't settled. That charge may be the lowest in mid-gap, so the energy there isn't settled.", "These numbers aren't settled, and are only for information. The charges that came out stable are +1, 0 and −1. With the Fermi level at the valence-band top, the formation energy came out at 2.30 eV at a charge of 0. A localised carrier's energy is from an orbital of the distorted cell without it, and moves with its band edge from r²SCAN to HSE06. Counted from the valence-band top, the runs put the level (+1/0) at 2.03 eV and the level (0/−1) at 2.34 eV. In mid-gap the formation energy came out at 1.76 eV.", "The size correction reaches 2.2 eV, so the energy at a charge of +3 is less sure. Only its likeliest places were calculated, so a lower one may have been missed. Only the nearest neighbours are listed, so longer bonds may be left out. HSE06 often makes so wide a gap too narrow, by a few tenths of an eV or, in the widest, by over 2 eV, so levels may lie further from one edge or both than is given, and one just inside the true gap may be missed. The edges' error also passes into the formation energies of charged states, and of those with a shallow or localised carrier.", "Another form of this crystal is 1 meV per atom lower, so this one may be unstable to a distortion that this supercell can't hold."]}, "run_times": {"this_property": ["Our DFT code, r²SCAN single point, 2 runs (3 atoms): 4 s (4×4×4 k-mesh) and 4 s (7×7×7 k-mesh) on 4 vCPUs (AMD EPYC).", "Our DFT code, r²SCAN single point with band energies, 2 runs (3 atoms, 4×4×4 k-mesh): 3 s (bands at 12 k-points) and 4 s (bands at 33 k-points) on 4 vCPUs (AMD EPYC).", "Our DFT code, HSE06 single point with band energies (3 atoms, 4×4×4 k-mesh, bands at 1 k-point): 10 s on 16 vCPUs (AMD EPYC).", "Our DFT code, r²SCAN single point with band energies (3 atoms, 5×5×5 k-mesh, bands at 4 k-points): 5 s on 4 vCPUs (AMD EPYC).", "Our DFT code, r²SCAN DFPT Γ-point phonons, permittivity and Born charges with their ground state (3 atoms, 5×5×5 k-mesh, further k-points of its own for the field's response): 17 s on 4 vCPUs (AMD EPYC).", "pydefect, finite-size charge corrections, 26 runs: 1 to 3 s each on 4 vCPUs, summing to 57 s.", "Our DFT code, r²SCAN+rVV10 relaxation of a supercell's atoms, to compare its spins, 2 runs (49 atoms, 1 k-point): 3.4 min (2 steps) and 14 min (spin-polarised, 10 steps) on 4 vCPUs (Intel Xeon).", "Its runs, timed or not, include those on the perfect crystal, and any on an element, but not those behind its hull of competing phases."]}}